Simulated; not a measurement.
{"formula": "TlSr2Cu2AmO7", "space_group": "Pmm2", "property": "relaxed structure and formation energy", "method": {"name": "r²SCAN+U (U = 3 eV on Cu)", "program": "dft", "known_error": "On oxides, oxysalts and halides of mono- and divalent Cu in our tests, each left out of the fit of its elements' energies, it missed measured formation enthalpies by 0.02 eV per atom on average."}, "notes": ["DFT took every step of the relaxation. No distortion of lower symmetry was looked for, except any that an order of spins or orbitals brings, so the crystal may be unstable against one.", "The values with spin–orbit coupling rest on a further run, with no atom moved and the spins started along c. All the others leave it out. With Pa to Cm we haven't tested the coupling's effect on the formation energy against measurement, and it can differ much between functionals and between programs.", "The hull is built from a list of measured and predicted phases of these elements, in the same method. Most of those were relaxed by a learned potential and then loosely by DFT, which in a few left the potential's cell as it was.", "The energies of the metals with a U, and of O₂, F₂ and Cl₂, each have a shift that is fitted to measured formation enthalpies.", "The density takes Am's mass number as 243.", "A label such as O1 counts that element's sites, in the structure's order.", "Our list of phases has no other structure of this formula, so none was compared.", "Nearly all the compounds of Am from which the hull is built are copies of like elements' compounds, so a missing competing phase is likelier than usual.", "A partly filled 5f shell has several states in r²SCAN, and a calculation can end in one that is up to 0.1 eV per atom above the lowest, with another gap and another ranking of the magnetic orders. In our tests against measurement, r²SCAN bound trivalent americium too weakly, by about 0.8 eV for each Am atom, and tetravalent by 0.4. So it can make americium divalent where it really isn't.", "The moments on americium are the spins alone, without the orbital moment. In trivalent americium, the usual kind, the orbital moment cancels the spin, so americium may really have no moment.", "Americium has no stable isotope, so this crystal is radioactive.", "Its gap is called direct or indirect in the zone of the magnetic cell, which is twice as large as the crystal's primitive cell and folds its bands. r²SCAN puts the filled 5f levels of americium too high and the empty ones too low, so the real gap may be much wider than r²SCAN's, as it was by 1.5 to 2 eV in our tests of three dioxides.", "With spin–orbit coupling a gap in r²SCAN+U is usually too narrow, so it needn't be nearer the real one than the gap without.", "r²SCAN+U can choose the wrong magnetic order, or give one to a crystal that really has none.", "Where Cu is beyond divalent, the gap and the moments can be false: r²SCAN with a U gave both to LaCuO₃, whose films are paramagnetic metals (Wang et al., arXiv:2504.07369, 2025)."], "caution": "Some of these results are doubtful; see the notes after them.", "values": {"formation_energy_eV_per_atom": -2.059, "energy_above_hull_meV_per_atom": 34, "band_gap_eV": 0.22, "gap_is_direct": false, "least_direct_gap_eV": 0.36, "density_g_per_cm3": 8.04, "volume_Å3_per_atom": 13.69, "magnetic_order": "antiferromagnetic", "kind_of_order_is_decided_in_this_method": true, "net_moment_μB_per_formula_unit": 0.0, "formation_energy_with_spin_orbit_eV_per_atom": -2.066, "band_gap_with_spin_orbit_eV": 0.0, "dimensions_of_bonding": 3, "is_polar": true, "nearest_neighbours_Å": {"Cu–O": 1.93, "Tl–O": 2.09, "Am–O": 2.44, "Sr–O": 2.51}, "neighbours": {"Tl": "4 O (2 at 2.09 and 2 at 2.37 Å, the nearest two 163° apart) [TlO₄, with angles of 95, 108 and 163°]", "Sr": "9 O at 2.51 to 2.81 Å", "Cu": "5 O (4 at 1.93 and 1 at 2.26 Å) [CuO₅ square pyramid]", "Am": "8 O (6 at 2.44 and 2 at 2.45 Å) [AmO₈ cube]", "O1": "2 Tl at 2.37 Å and 2 Sr at 2.51 Å", "O2": "1 Tl at 2.09 Å, 1 Cu at 2.26 Å (Tl–O–Cu 170°) and 4 Sr (2 at 2.69 and 2 at 2.81 Å)", "O3 and O4": "2 Cu at 1.93 Å (168 to 169° apart), 2 Am at 2.44 to 2.45 Å and 2 Sr at 2.79 to 2.80 Å"}, "shortest_distances_of_other_pairs_Å": {"Cu–Am": 3.2, "Sr–Cu": 3.27, "Cu–Cu": 3.4, "Sr–Am": 3.54, "Tl–Sr": 3.58, "Tl–Tl": 3.83, "Sr–Sr": 3.83, "Am–Am": 3.83}, "lowest_mixture_of_other_formulas": [{"formula": "SrCuO2", "space_group": "Cmcm", "share_of_atoms": 0.564, "formation_energy_eV_per_atom": -1.993, "structure_is_from": "the Materials Project"}, {"formula": "AmO2", "space_group": "Fm-3m", "share_of_atoms": 0.231, "formation_energy_eV_per_atom": -3.191}, {"formula": "Tl2SrO4", "space_group": "Pnma", "share_of_atoms": 0.09, "formation_energy_eV_per_atom": -1.571, "structure_is_from": "the Materials Project"}, {"formula": "Tl4O3", "space_group": "P2_1/m", "share_of_atoms": 0.09, "formation_energy_eV_per_atom": -0.791, "structure_is_from": "the Materials Project"}, {"formula": "CuO", "space_group": "C2/c", "share_of_atoms": 0.026, "formation_energy_eV_per_atom": -0.813, "structure_is_from": "the Materials Project"}], "energy_above_that_mixture_meV_per_atom": 34}, "structure": {"cell": {"a": 3.834, "b": 12.053, "c": 3.85}, "sites": [["Tl", "1a", 0, 0, 0], ["Sr", "2h", 0.5, 0.2066, 0.4436], ["Cu", "2g", 0, 0.359, 0.941], ["Am", "1d", 0.5, 0.5, 0.4412], ["O", "1c", 0.5, 0, 0.3609], ["O", "2g", 0, 0.1715, 0.9213], ["O", "2g", 0, 0.3745, 0.4408], ["O", "2h", 0.5, 0.3751, 0.9418]], "relaxed_in": "r²SCAN+U (U = 3 eV on Cu)", "before_relaxation": {"source": "a guess, made by putting other elements into another crystal's structure, with its cell estimated from like compounds, by learned potentials and a fit to DFT's volumes", "space_group": "Pmm2", "cell": {"a": 3.807, "b": 12.161, "c": 3.817}, "sites": [["Tl", "1a", 0, 0, 0], ["Sr", "2h", 0.5, 0.2045, 0.4363], ["Cu", "2g", 0, 0.356, 0.9281], ["Am", "1d", 0.5, 0.5, 0.4271], ["O", "1c", 0.5, 0, 0.3869], ["O", "2g", 0, 0.1717, 0.9292], ["O", "2g", 0, 0.3731, 0.4281], ["O", "2h", 0.5, 0.3736, 0.9273]]}}, "notes_on_the_results": {"notes": ["Through its 4 O, Tl shares edges with 4 Sr, and corners with 2 Tl (Tl–O–Tl 108°), 4 Sr and 2 Cu. Through its 9 O, Sr shares faces with 4 Sr, 4 Cu and 1 Am, edges with 2 Tl, and corners with 2 Tl, 5 Sr and 4 Am. Through its 5 O, Cu shares faces with 4 Sr, edges with 4 Am, and corners with 1 Tl and 4 Cu (Cu–O–Cu 168 to 169°). Through its 8 O, Am shares faces with 2 Sr, edges with 8 Cu and 4 Am, and corners with 8 Sr.", "The formation energy is relative to hcp Tl, fcc Sr (ferromagnetic in r²SCAN, unlike the real metal; the moments lower that metal by about 8 meV per Sr atom), Cu's fitted energy, distorted double hcp Am (antiferromagnetic in r²SCAN, unlike the real metal) and O₂'s fitted energy.", "The relaxed crystal is itself among the listed phases, one built by analogy with a form of TlSr₂NdCu₂O₇.", "Occupations of the d shells' natural orbitals, out of 1 for each spin, with U = 3 eV on Cu: Cu, majority 1.00 × 3, 0.97 × 2 and minority 1.00 × 3, 0.96, 0.46.", "The electrons with a U may settle in several states, and this is the lowest that a search found in this cell.", "With spin–orbit coupling it has no gap, as the valence and conduction bands touch."]}, "run_times": {"relaxation_and_ground_state": ["r²SCAN+U single point, 5 runs (spin-polarised): from 1.9 min (13 atoms, 50 k-points) to 3.3 min (13 atoms, 144 k-points, light settings) on 4 vCPUs (Intel Xeon), summing to 12 min.", "r²SCAN+U single point, 17 runs (spin-polarised): from 46 s (26 atoms, 72 k-points, light settings) to 2.6 min (13 atoms, 486 k-points) on 16 vCPUs (Intel Xeon), summing to 19 min.", "r²SCAN+U relaxation, 2 runs (spin-polarised): 6.8 min (26 atoms, 64 k-points, 8 steps) and 8.7 min (13 atoms, 196 k-points, 9 steps) on 16 vCPUs (Intel Xeon).", "r²SCAN+U search for the lowest filling of the orbitals (26 atoms, 9 k-points, spin-polarised, light settings): 1.7 min on 4 vCPUs (Intel Xeon).", "r²SCAN+U single point with band energies, 3 runs (26 atoms, spin-polarised): from 81 s (35 k-points, bands at 12 k-points) to 5.8 min (100 k-points, bands at 125 k-points) on 16 vCPUs (Intel Xeon), summing to 8.8 min.", "r²SCAN+U+SOC single point with band energies (26 atoms, 35 k-points, bands at 12 k-points): 7.1 min on 16 vCPUs (Intel Xeon).", "Together these used 14 vCPU-hours."]}}